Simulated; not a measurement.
{"formula": "Si", "space_group": "Cmcm", "property": "point defect", "of": {"defect": "interstitial Cu"}, "method": {"name": "DD-RSH-CAM supercell at one k-point, with the atoms held where r²SCAN left them after a search in PBEsol, and corrected for its size", "program": "VASP 6.6.1, with our DFT code for the band gap and the permittivities, and pydefect 0.10.1 for the correction", "known_error": "This sort of defect wasn't checked systematically, but donors' levels deeper than 0.1 eV were 0.4 eV from measured ones on average, and anion vacancies' 0.2 eV."}, "notes": ["Charges from +3 to −1 were calculated, in a supercell of 60 atoms whose images lie 10.7 Å apart. There, at one mean-value k-point, away from Γ, VASP relaxed six defect structures with PBEsol, and then, with r²SCAN, the best at each charge that the defect held. A relaxation stops, often at its first step in the second functional, once it is predicted to gain under 4 meV more in the first or 8 meV in the second, and that gain is counted. One that runs out of steps may have up to 50 meV left. The size correction (after Kumagai and Oba) uses a static permittivity of 10.4 to 12.9 by axis.", "VASP then ran DD-RSH-CAM on four of the defect's structures and on the perfect cell, with the atoms held. Those are the states that were stable in r²SCAN or might become so, and the hybrid hasn't tested any other charge. The valence-band top is the perfect cell's highest level, moved by r²SCAN's step from its k-point to the true top, and the gap of 1.0 eV is DD-RSH-CAM's by our DFT code. DD-RSH-CAM's share of exact exchange falls from 100% at short range to 9% at long range, which is the inverse of the crystal's electronic permittivity, and is half way between at 0.4 Å.", "Where Cu has a partly filled d or f shell, its levels are less sure, since its structures and spins are r²SCAN's, and a hybrid too can misplace such a shell.", "Only its likeliest places were calculated, so a lower one may have been missed. Only the nearest neighbours are listed, so longer bonds may be left out.", "A shallow level's depth isn't the hybrid's own, since the model takes its mass and permittivity from the study in r²SCAN."], "caution": "Some of these results are doubtful; see the notes after them.", "structure": {"cell": {"a": 3.83, "b": 10.719, "c": 12.685}, "sites": [["Si", "8f", 0, 0.0287, 0.0906], ["Si", "8f", 0, 0.2427, 0.0549], ["Si", "8f", 0, 0.4287, 0.1573]], "relaxed_in": "r²SCAN", "starting_structure": "a calculated one from the Materials Project"}, "values": {"host_band_gap_eV": 1.0, "stable_charges": [1, 0], "transition_levels": [{"charges": "+1/0", "above_valence_band_eV": 0.97, "below_conduction_band_eV": 0.03, "kind": "shallow donor"}]}, "measured": ["Measured on Si (Fd-3m): defect level below the conduction band 0.15 eV (for Cu, donor, interstitial Cu)."], "ground_state": {"method": "r²SCAN", "program": "our DFT code", "energy_above_hull_meV_per_atom": 110, "magnetic_order": "none"}, "notes_on_the_results": {"notes": ["As the Fermi level rises through the gap, the defect's charge goes from +1 to 0. (+1/0) is shallow: no deeper state of its electron was found, and a hydrogen-like model with a calculated band mass of 0.3 free-electron masses binds it by roughly 0.031 eV. No negative state was found to be stable in the gap (though the crossing (+1/−1) lies only 0.12 eV inside the conduction band).", "Counting from the valence-band top, the study from r²SCAN's energies, in HSE06's gap of 1.0 eV, has (+1/0) shallow, about 0.031 eV from the conduction-band bottom by a hydrogen-like model.", "At a charge of +1, it has 6 Si at 2.46 to 2.92 Å.", "These further numbers aren't settled. Another state at a charge of 0 isn't counted, since some of the charge is in a band. If it is counted, then by DD-RSH-CAM's own states, at +1, 0 and −1, (+1/0) lies 0.05 eV inside the conduction band. The energy of so spread an electron depends on the cell. At its one k-point, the perfect crystal's lowest empty level lies 0.47 eV above the conduction-band bottom, and the electron gains up to 0.15 eV by exchange with itself.", "The remaining notes are on the crystal's structure and ground state.", "Another structure of this formula, a measured one (COD 4104917) in space group Fd-3m, lies 110 meV per atom below the crystal.", "At its size, the gap in r²SCAN is typically 20 to 40% too narrow, by our tests, and can be under half the real one."]}, "run_times": {"this_property": ["Our DFT code, r²SCAN DFPT permittivity and Born charges with their ground state (12 atoms, 180 k-points, 640-point k-mesh for the density and further k-points of its own for the field's response): 65 s on 16 vCPUs (AMD EPYC).", "Our DFT code, RPA@r²SCAN dielectric matrix at one q-point with its ground state (12 atoms, 3 k-points, 1,086 empty bands, 150 eV screening cutoff): 14 s on 16 vCPUs (AMD EPYC).", "Our DFT code, DD-RSH-CAM single point (12 atoms, 96 k-points): 45 s on 16 vCPUs (AMD EPYC).", "Our DFT code, DD-RSH-CAM's screened stand-in single point with band energies (12 atoms, 96 k-points, bands at 2 k-points): 88 s on 16 vCPUs (AMD EPYC).", "Our DFT code, r²SCAN single point (12 atoms, 40 k-points): 6 s on 4 vCPUs (AMD EPYC).", "Our DFT code, HSE06 single point with band energies (12 atoms, 96 k-points, bands at 2 k-points): 2.2 min on 16 vCPUs (AMD EPYC).", "Our DFT code, r²SCAN single point with band energies (12 atoms, 96 k-points, bands at 4 k-points): 9 s on 4 vCPUs (AMD EPYC).", "Our DFT code, r²SCAN DFPT Γ-point phonons, permittivity and Born charges with their ground state (12 atoms, 180 k-points, 640-point k-mesh for the density and further k-points of its own for the field's response): 2.1 min on 16 vCPUs (AMD EPYC).", "pydefect, finite-size charge corrections, 8 runs: 2 to 6 s each on 4 vCPUs (Intel Xeon), summing to 20 s.", "Its runs, timed or not, include those on the perfect crystal, and the semilocal search for the defect's structures."]}}